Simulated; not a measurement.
{"formula": "Sr2NF", "space_group": "I4_1/amd", "property": "relaxed structure and formation energy", "method": {"name": "r²SCAN", "program": "dft", "known_error": "On compounds other than oxides and halides in our tests, it missed measured formation enthalpies by 0.06 eV per atom and volumes by 1.6% on average. Its competing phases and elements may have used any of our builds. Put on one zero, their energies agreed within 0.13 meV per atom in nine of ten, but about one magnetic run in fifty ended in another state."}, "notes": ["A learned potential took the relaxation's first steps, and DFT finished it. No distortion of lower symmetry was looked for, except any that an order of spins or orbitals brings, so the crystal may be unstable against one.", "The hull is built from a list of measured and predicted phases of these elements, in the same method. Most of those were relaxed by a learned potential and then loosely by DFT, which in a few left the potential's cell as it was.", "The formation energy is relative to fcc Sr (ferromagnetic in r²SCAN, unlike the real metal; the moments lower that metal by about 8 meV per Sr atom), N₂ molecules and F₂ molecules.", "The gap in r²SCAN is typically 20 to 30% too narrow, by our tests."], "structure": {"origin_choice": 2, "cell": {"a": 5.27, "c": 10.903}, "sites": [["Sr", "8e", 0, 0.25, 0.1064], ["N", "4a", 0, 0.75, 0.125], ["F", "4b", 0, 0.25, 0.375]], "relaxed_in": "r²SCAN", "before_relaxation": {"source": "a calculated one from the Alexandria database", "space_group": "I4_1/amd", "origin_choice": 2, "cell": {"a": 5.306, "c": 11.09}, "sites": [["Sr", "8e", 0, 0.25, 0.1041], ["N", "4a", 0, 0.75, 0.125], ["F", "4b", 0, 0.25, 0.375]]}}, "values": {"formation_energy_eV_per_atom": -2.056, "energy_above_hull_meV_per_atom": 17, "cohesive_energy_eV_per_atom": 4.37, "band_gap_eV": 1.44, "gap_is_direct": false, "least_direct_gap_eV": 1.51, "density_g_per_cm3": 4.57, "volume_Å3_per_atom": 18.93, "magnetic_order": "none", "dimensions_of_bonding": 3, "is_polar": false, "nearest_neighbours_Å": {"Sr–N": 2.52, "Sr–F": 2.64}, "neighbours": {"Sr": "3 N (1 at 2.52 and 2 at 2.64 Å) and 3 F (2 at 2.64 and 1 at 2.93 Å) [SrN₃F₃ octahedron, uneven bonds, angles 86 to 94°]", "N": "6 Sr (2 at 2.52 and 4 at 2.64 Å)", "F": "6 Sr (4 at 2.64 and 2 at 2.93 Å)"}, "shortest_distances_of_other_pairs_Å": {"Sr–Sr": 3.51}, "lowest_mixture_of_other_formulas": [{"formula": "SrF2", "space_group": "Fm-3m", "share_of_atoms": 0.375, "formation_energy_eV_per_atom": -4.24, "structure_is_from": "the Materials Project"}, {"formula": "Sr2N", "space_group": "R-3m", "share_of_atoms": 0.375, "formation_energy_eV_per_atom": -0.683, "structure_is_from": "the Materials Project"}, {"formula": "SrN", "space_group": "C2/m", "share_of_atoms": 0.25, "formation_energy_eV_per_atom": -0.679, "structure_is_from": "the Materials Project"}], "energy_above_that_mixture_meV_per_atom": -39}, "notes_on_the_results": {"notes": ["Through its 3 N and 3 F, Sr shares edges with 12 Sr, and corners with 6 Sr (Sr–N/F–Sr 171 to 180°).", "The crystal lies 17 meV per atom above another structure of this formula, one built by analogy in space group R-3m. That structure has a formation energy of −2.072 eV per atom and 18.8 Å³ per atom, and is listed with 4 atoms in its primitive cell. On its own mesh of k-points, that structure's gap is 1.9 eV in r²SCAN.", "The relaxed crystal is itself among the listed phases, one built by analogy.", "No moments survive from a start with parallel spins.", "The band gap is indirect, from the zone-boundary point k = (0, 0, 1) to Γ. The least direct gap lies at Γ. Here k is in the reciprocal axes of the conventional cell."]}, "run_times": {"relaxation_and_ground_state": ["The learned potential PET-MAD, first guess at the structure, which DFT may not use (8 atoms): 9 s on 4 vCPUs (Intel Xeon).", "r²SCAN single point, 2 runs (8 atoms): 4 s (75 k-points, spin-polarised) and 10 s (245 k-points) on 4 vCPUs.", "r²SCAN relaxation (8 atoms, 75 k-points, 5 steps): 5 s on 4 vCPUs (AMD EPYC).", "r²SCAN single point with band energies, 2 runs (8 atoms, 75 k-points): 4 s (bands at 11 k-points) and 11 s (bands at 62 k-points) on 4 vCPUs.", "Together these used 2.9 vCPU-minutes."]}}